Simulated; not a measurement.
{"formula": "Ca2SiO4", "space_group": "P2_1/c", "property": "large polarons", "method": {"name": "r²SCAN, by Fröhlich's model and Feynman's solution of it, from the band masses, the Born charges and the vibrations at Γ", "program": "dft", "known_error": "In our tests on six simple semiconductors and halides, the electrons' coupling lay within 20% of the value that follows from measurements in five (listed by Devreese, arXiv:cond-mat/0004497) and was half of it in CuCl (whose measured phonon we took from memory), and holes, edges of d or f bands and compounds of Pb, Bi or Po weren't tested."}, "notes": ["Masses are in electron masses, at the polar phonons' energy from each band edge, and α is the Fröhlich coupling. The model leaves out short-range forces, which can trap a carrier whatever its α.", "Here k is in the reciprocal vectors of the cell that is given.", "The remaining notes are on the crystal's structure and ground state.", "A real form can lie above another if it is made at high pressure or temperature. DFT can also misrank two forms, as r²SCAN puts rutile above anatase, and hcp Co above bcc.", "The gap in r²SCAN is typically 20 to 30% too narrow, by our tests."], "structure": {"cell": {"a": 8.336, "b": 9.636, "c": 9.965, "beta": 97.06}, "sites": [["Ca", "4e", 0.1234, 0.0491, 0.2904], ["Ca", "4e", 0.1716, 0.0788, 0.9284], ["Ca", "4e", 0.3206, 0.0745, 0.5965], ["Ca", "4e", 0.3996, 0.7171, 0.5624], ["Si", "4e", 0.0199, 0.7042, 0.9299], ["Si", "4e", 0.4519, 0.0691, 0.1934], ["O", "4e", 0.0659, 0.1217, 0.7042], ["O", "4e", 0.0393, 0.6304, 0.4019], ["O", "4e", 0.1136, 0.1926, 0.4627], ["O", "4e", 0.1912, 0.6275, -0.0174], ["O", "4e", 0.2868, -0.0139, 0.1337], ["O", "4e", 0.4006, 0.0355, 0.8308], ["O", "4e", 0.4508, 0.0905, 0.3572], ["O", "4e", 0.4611, 0.217, 0.1172]], "relaxed_in": "r²SCAN", "starting_structure": "a measured one from the Crystallography Open Database"}, "values": {"electron_frohlich_coupling": 2.95, "electron_polaron_binding_meV": 170, "electron_polaron_mass_m_e": 0.95, "hole_frohlich_coupling": null, "hole_polaron_binding_meV": null, "hole_polaron_mass_m_e": null, "mean_longitudinal_polar_phonon_meV": 55}, "ground_state": {"method": "r²SCAN", "program": "dft", "energy_above_hull_meV_per_atom": 16, "magnetic_order": "none"}, "notes_on_the_results": {"notes": ["ε∞ is 2.77 and ε₀ is 8.79, and 1/ε∞ − 1/ε₀, as a mean over directions, is 0.247. The longitudinal polar modes that screen most lie between 25 and 124 meV. One mean stands for them only roughly.", "Electrons, at Γ: the conductivity mass is 0.52, and α uses ⟨√m⟩² = 0.52. Summed over the polar modes, α is 2.95, and with a mean phonon of 55 meV the length √(ħ/2mω) is 11.5 Å. The polaron is bound by 170 meV, and its mass is 0.95.", "Holes, at a point near k = (0, 0.39, 0): their bands are flat in some direction, so they have no mass, and the model doesn't apply.", "The remaining notes are on the crystal's structure and ground state.", "The crystal lies 16 meV per atom above another structure of this formula, a measured one (COD 9014595) in space group Pnma."]}, "run_times": {"this_property": ["r²SCAN DFPT Γ-point phonons, permittivity and Born charges with their ground state (56 atoms, 12 k-points, further k-points of its own for the field's response): 3.2 min on 16 vCPUs (AMD EPYC).", "r²SCAN single point with band energies, 3 runs (56 atoms, 12 k-points): from 13 s (bands at 1 k-point) to 2.6 min (bands at 197 k-points) on 16 vCPUs (Intel Xeon), summing to 5.4 min.", "Together these used 2.3 vCPU-hours."]}}